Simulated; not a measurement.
{"formula": "NbPt3", "space_group": "P2_1/m", "property": "relaxed structure and ground state", "method": {"name": "optB86b-vdW", "program": "VASP 6.6.1", "in_general": "The crystal is relaxed with density functional theory in VASP, a plane-wave PAW code, using optB86b-vdW, a nonlocal van der Waals functional, with spin. DFT starts from a learned potential's guess (PET-MAD or PET-OMat) where that lies near the starting structure, and from the starting structure too where the guess goes far. A few collinear magnetic orders are tried wherever a moment survives, and the relaxation keeps the starting symmetry unless such an order lowers it. All this is at 0 K, for perfectly ordered crystals, without zero-point energy, spin–orbit coupling or a Hubbard U. VASP gives the energies, forces and stresses, and our own optimiser moves the atoms and the cell, with the stress corrected for the finite cutoff."}, "structure": {"cell": {"a": 4.902, "b": 5.573, "c": 9.344, "beta": 100.69}, "sites": [["Nb", "2e", 0.1204, 0.25, 0.3774], ["Nb", "2e", 0.2873, 0.25, 0.8726], ["Pt", "2e", 0.7072, 0.25, 0.1279], ["Pt", "2e", 0.8909, 0.25, 0.6244], ["Pt", "4f", 0.2081, 0.0015, 0.1229], ["Pt", "4f", 0.3804, 0.5008, 0.6258]], "relaxed_in": "optB86b-vdW", "starting_structure": "a calculated one from the Materials Project", "before_relaxation": {"space_group": "P2_1/m", "cell": {"a": 4.908, "b": 5.582, "c": 9.37, "beta": 100.65}, "sites": [["Nb", "2e", 0.1201, 0.25, 0.3779], ["Nb", "2e", 0.2867, 0.25, 0.8724], ["Pt", "2e", 0.7069, 0.25, 0.1278], ["Pt", "2e", 0.8907, 0.25, 0.6246], ["Pt", "4f", 0.2083, 0.0016, 0.1228], ["Pt", "4f", 0.3809, 0.5009, 0.6259]]}}, "values": {"volume_Å3_per_atom": 15.68, "density_g_per_cm3": 17.96, "formation_energy_eV_per_atom": -0.686, "band_gap_eV": 0.0, "magnetic_order": "none"}, "notes_on_the_results": {"notes": ["Relaxed NbPt₃: space group P2_1/m, 16 atoms in the primitive cell, 15.68 Å³ per atom, 17.96 g/cm³", "Neighbours: Nb1 has 12 Pt at 2.75 to 2.85 Å [anticuboctahedron]. Nb2 has 12 Pt at 2.74 to 2.85 Å [cuboctahedron]. Pt1 has 4 Nb (3 at 2.79 and 1 at 2.85 Å) and 8 Pt (2 at 2.79, 2 at 2.80 and 4 at 2.83 Å) [cuboctahedron]. Pt2 has 4 Nb (1 at 2.74, 1 at 2.75 and 2 at 2.79 Å) and 8 Pt at 2.77 to 2.87 Å [anticuboctahedron]. Pt3 has 8 Pt at 2.77 to 2.86 Å and 4 Nb (2 at 2.81, 1 at 2.84 and 1 at 2.85 Å) [cuboctahedron]. Pt4 has 8 Pt at 2.77 to 2.87 Å and 4 Nb (2 at 2.81 and 2 at 2.82 Å) [anticuboctahedron]. The shortest Nb–Nb distance is 3.93 Å.", "Formation energy: −0.686 eV per atom, from bcc Nb (space group Im-3m) and fcc Pt (space group Fm-3m).", "Magnetism: no moments. No lower state came from starting with parallel spins.", "Band gap (optB86b-vdW): none, so it is a metal. The density of states at the Fermi level, averaged over about 0.1 eV, is 0.45 per eV per atom."]}, "run_times": {"this_calculation": ["VASP, optB86b-vdW single point, 4 runs (16 atoms): from 90 s (24 k-points, spin-polarised, light settings) to 5.2 min (108 k-points, light settings) on 32 vCPUs (AMD EPYC), summing to 13 min.", "The learned potential PET-OMat, finite-difference Hessian to precondition DFT's relaxation (16 atoms): 11 s on 4 vCPUs (AMD EPYC).", "VASP, optB86b-vdW relaxation (16 atoms, 90 k-points, 3 steps): 5.5 min on 32 vCPUs (Intel Xeon).", "VASP, optB86b-vdW single point with band energies (16 atoms, 192 k-points, bands at 168 k-points): 20 min on 32 vCPUs (AMD EPYC).", "Together these used 21 vCPU-hours."]}}